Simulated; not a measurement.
{"fragment": "AlH(CH3)2", "formula": "AlC2H7", "covered_by": "F*, 12 in the cell, or 11.9 a nm²", "face": "RhAl(110)", "about": "Part of a network of reactions for the thermal atomic layer deposition of RhAl on itself. The slab was cut from the crystal at rev-vdW-DF2's lattice (a = 2.990 Å), and is 6.4 Å thick, with its lowest 50% of atoms held and Al and Rh outermost. In rev-vdW-DF2 it had the lowest surface energy of 8 endings of 5 low-index faces that aren't polar, each in its smallest cell, at chemical potentials midway between those of the film's equilibria with its two neighbouring solids. In rev-vdW-DF2's tests of this slab with Cl, CO and an adatom, a finer k-mesh than the energies' moved an energy of adsorption by up to 0.04 eV (2.3%), a wider cell (where the site was the same) by 0.009 eV (0.5%), and more held layers by 0.06 eV (3.7%), where the percentages are of those energies' mean size.", "method": "Plane-wave PAW DFT in our DFT code. rev-vdW-DF2 made the structures and vibrations, from starts that learned potentials proposed, and r²SCAN+rVV10, optB88-vdW and RPBE are single points on those structures. optB88-vdW is close kin to rev-vdW-DF2, so their agreement shows little. RPBE has no dispersion, so it binds large fragments too weakly, to the slab and to each other. A star marks what is adsorbed. Energies are electronic, with no zero-point energy unless they say so. PET-MAD ran with D3 dispersion. The slab is Al32Rh32, with its lowest 32 atoms held, in a cell of 1.01 nm² by 25 Å, with a dipole correction. Its k-mesh is 2×2 shifted for structures and 3×3 for energies, which are extrapolated from a Gaussian smearing of 0.2 eV. Each energy had a search for lower electronic states. rev-vdW-DF2's also tested for a magnet, and the other methods have spin only where it found one. In a bond or a structure the slab's atoms are marked (s) and the layer's (l), and z is from the slab's highest atom under the layer alone. Atoms count as bonded within 1.22 times the sum of their covalent radii plus 0.1 Å, and hollows of different stacking aren't told apart. Wavenumbers are with the slab held still, so by the reduced mass the stretch of a bond to one of its atoms is too low, by up to about half where that atom is much the lighter. The layer is held still too, so the stretch of a heavy atom's bond to one of its light atoms can be several times too low. The layer's copies are spectators, and whatever the equation names is added to them. Every structure has that same count, which stay whole on the slab but are arranged anew, and its energy is taken against the layer alone, as its own search arranged it, which needn't be the lowest way. What is added can squeeze the spectators into the rest of a small cell, which can cost more than on a wide face at this coverage. Only a metal atom that is added, bare or in a complex, may bond to spectators, and not if one of its ligands is their like. Any other bond to one counts as another species, and so as another step. Whether such a layer would form, or last at a process's temperature, isn't tested here.", "the_layer_alone_in_rev-vdW-DF2": {"copies_by_their_bonds": {"F to 2 Al": 6, "F to 1 Al and 1 Rh": 4, "F to 1 Al": 2}, "it_rebuilds_the_face": "It moves atoms of the slab by up to about 1.8 Å."}, "known_errors": ["Against 9 binding energies of H, O and small molecules on Ru, Rh and Ir, derived from measurements, the mean absolute error was 0.33 eV (29% of the mean size) in rev-vdW-DF2, 0.49 (43%) in r²SCAN+rVV10, 0.33 (29%) in optB88-vdW and 0.29 (25%) in RPBE. In rev-vdW-DF2, all of them were too strong. RPBE's error is mostly that of NH₃ and two alkanes, which it binds too weakly or not at all. In rev-vdW-DF2, 7 differences between them of over 0.2 eV (0.61 on average) were 25% off, and 100% had the right sign. So rev-vdW-DF2 missed our pass mark (0.2 eV and 25%, with differences under 50% off and 85% right in sign). Trends between faces are barely tested. No measured case had a halogen, a precursor or a large ligand, or was on Mo or a compound.", "In all 26 whole reactions that were checked against tabulated enthalpies (of metal halides, carbonyls and RuO₄), all four methods put the way from the gaseous precursor to the film too far uphill, by a mean 1.6 to 1.9 eV a molecule (47% to 57% of the mean size). Their spread doesn't show this error, and how it's shared among the steps is unknown.", "That check is of clean faces. Among spectators only two values were checked, water's binding among O on Ru and CO's barrier to burning among O on Rh (with 0.44 of a layer, against the measured 0.5), and the mean absolute error was 0.18 eV (20% of the mean size) in rev-vdW-DF2, 0.33 (37%) in r²SCAN+rVV10, 0.18 (21%) in optB88-vdW and 0.27 (30%) in RPBE. These are too few for a pass.", "A lower arrangement may exist. A fragment that is no step's reactant has seldom had such a start.", "Of 161 random states and tops on covered faces, a search twice as long from another seed found one lower by over 0.1 eV for 29 (18%), by 1.12 eV at most, and only a higher one for 25. It found one for 1 of the 2 that had none.", "In 14 random cases with no spin in the narrower cells, VASP's r²SCAN+rVV10 gave the saddles' heights over their two ends within 0.008 eV of this program's on average (1.0% of their mean size), and 0.04 eV at worst."], "search": "The learned potential PET-MAD relaxed 112 starts, and then 64 changes to the lowest. The starts brought the free molecule down onto the layer or into a hole in it, or took its poses from the clean face, so a lower form may lie behind a barrier. One more had DFT's state on the clean face, held while the spectators settled. Some were set aside, as one of the slab's atoms left its site (18 starts); it broke up (14 starts). Another learned potential relaxed the lowest again. DFT relaxed 7 of the proposed structures.", "reaction": "AlH(CH3)2(g) → AlH(CH3)2*", "its_energy_eV": {"covered": {"r²SCAN+rVV10": -3.61, "optB88-vdW": -3.0, "RPBE": -1.8, "signs": "agree"}, "clean": {"rev-vdW-DF2": -2.43, "r²SCAN+rVV10": -2.72, "optB88-vdW": -2.36, "RPBE": -1.69}}, "rise_from_the_clean_face_eV": {"r²SCAN+rVV10": -0.89, "optB88-vdW": -0.64, "RPBE": -0.11, "signs": "agree"}, "entrance": "PET-MAD pressed the molecule through the layer onto the slab and lifted it off in several ways, and DFT relaxed only the highest point of the lowest one or two, with the height of its centre held and springs that keep its bonds from stretching far, which can raise it. A point whose layer then moved by over 0.8 Å is passed over, so the easiest way in may be lower. It lay 3.8 Å from the slab, and at -0.58 eV against the free molecule in rev-vdW-DF2. So no clear barrier over the gas was seen, but the potential may hide one further in. In rev-vdW-DF2 it takes 0.6 eV/Å to hold it there, so it's on a steep slope, and the top lies elsewhere. The layer moved by up to 0.6 Å in that relaxation, so a point further in may lie higher.", "in_rev-vdW-DF2": {"bonded": "Al to 2 Al and 2 Rh; C to 1 Rh; H to 1 Rh; Al to a spectator's F (×2)", "bonded_on_the_clean_face": "Al to 2 Al and 2 Rh; H to 1 Rh", "bonds_to_the_slab_Å": {"Al1–Rh(s)": [2.81, 2.83], "Al1–Al(s)": [2.94, 2.98], "C2–Rh(s)": [2.27], "H10–Rh(s)": [1.63]}, "own_bonds_Å": {"Al1–C2": 2.19, "Al1–C6": 1.94, "Al1–H10": 1.98}, "bader_charge_e": 1.03, "bader_charges_e": {"Al1": 2.35, "C2": -0.55, "C6": -0.7}, "work_function_eV": {"the_layer_alone": 6.58, "with_it": 6.46}, "wavenumbers_cm-1": "68 132 148 183 203 244 305 313 322 379 411 604 647 681 695 748 774 1190 1217 1389 1394 1405 1456 1820 2906 2941 2990 2996 3018 3031", "to_the_nearest_spectators_Å": ["Al1–F(l) 1.92", "Al1–F(l) 1.93", "H3–F(l) 2.29"], "structure_Å": "Al1 0.00 0.00 0.68; C2 1.19 1.84 0.59; H3 1.75 2.78 0.60; H4 0.30 2.11 1.19; H5 1.86 1.18 1.17; C6 -0.26 -0.44 2.55; H7 -0.53 -1.49 2.67; H8 0.67 -0.26 3.12; H9 -1.06 0.17 3.00; H10 -0.94 -1.57 -0.07; Al(s) 1.69 -1.17 -1.42; Al(s) -1.71 1.16 -1.46; Rh(s) 0.94 1.33 -1.61; Rh(s) -0.91 -1.27 -1.68; F(l) -1.58 1.03 0.33; F(l) 1.61 -1.03 0.38; F(l) 1.21 4.84 -0.23"}, "doubts": ["Some of these results are doubtful; see the notes after them."], "notes_on_the_results": {"doubts": ["AlH(CH3)2*, with the layer, moves an atom of the slab by about 1.74 Å, so it doesn't simply lie on the face as that was cut.", "In rev-vdW-DF2 2 of 7 starts of AlH(CH3)2* didn't stay as they were. The lowest of those became Al(CH3)2* + H*, 0.09 eV above the given state, which may be short-lived.", "On PET-MAD 15 of 112 starts of AlH(CH3)2* broke up, so it may split where it reaches the slab, as most of those starts put it in a ready hole in the layer. Its state is only the lowest that stayed whole.", "AlH(CH3)2* on the clean face is 0.44 eV higher in rev-vdW-DF2 in the lowest pose found with no bond past the usual limit."]}, "run_times": ["a search for a fragment's layers with the learned potential PET-MAD (84 atoms): 1,673 s on 16 vCPUs (AMD EPYC).", "anneals by molecular dynamics, and relaxations with a learned potential, and not DFT (76 atoms): 103 s on one shared H100.", "relaxations with a learned potential, and not DFT, 2 runs (76 to 86 atoms): 1 to 3 s each on one shared H100.", "rev-vdW-DF2 relaxation of a slab in our DFT code, 12 runs (76 to 86 atoms): 71 to 816 s each on 16 vCPUs (AMD EPYC, Intel Xeon).", "rev-vdW-DF2 single point on a slab in our DFT code, with a search for lower electronic states, 7 runs (76 to 86 atoms): 20 to 1,412 s each on 16 vCPUs (AMD EPYC, Intel Xeon).", "a search for a fragment's poses with the learned potential PET-MAD (74 atoms): 1,242 s on 16 vCPUs (Intel Xeon).", "a search for a fragment's poses among spectators with the learned potential PET-MAD (86 atoms): 1,153 s on 16 vCPUs (AMD EPYC).", "a search for spectators' places around a held fragment with the learned potential PET-MAD (86 atoms): 258 s on 16 vCPUs (Intel Xeon).", "r²SCAN+rVV10 single point on a slab in our DFT code, with a search for lower electronic states, 4 runs (76 to 86 atoms): 99 to 338 s each on 16 vCPUs (AMD EPYC, Intel Xeon).", "optB88-vdW single point on a slab in our DFT code, with a search for lower electronic states, 4 runs (76 to 86 atoms): 38 to 136 s each on 16 vCPUs (AMD EPYC, Intel Xeon).", "RPBE single point on a slab in our DFT code, with a search for lower electronic states, 4 runs (76 to 86 atoms): 31 to 177 s each on 16 vCPUs (AMD EPYC, Intel Xeon).", "rev-vdW-DF2 force constants of an adsorbate by finite differences in our DFT code, 2 runs (86 atoms): 432 to 775 s each on 16 vCPUs (Intel Xeon).", "rev-vdW-DF2 relaxation with a molecule's height held in our DFT code, with the learned potential PET-MAD choosing the steps (86 atoms): 138 s on 16 vCPUs (AMD EPYC)."]}